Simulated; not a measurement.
{"formula": "Mg4CdS5", "space_group": "I-4m2", "property": "point defect", "of": {"defect": "Mg on Cd's site"}, "method": {"name": "DD-RSH-CAM supercell at one k-point, with the atoms held where r²SCAN left them after a search in PBEsol, and corrected for its size", "program": "VASP 6.6.1, with our DFT code for the band gap and the permittivities, and pydefect 0.10.1 for the correction", "known_error": "This sort of defect wasn't checked systematically, but donors' levels deeper than 0.1 eV were 0.4 eV from measured ones on average, and anion vacancies' 0.2 eV."}, "notes": ["Charges from +2 to −2 were calculated, in a supercell of 90 atoms whose images lie 12.1 Å apart. There, at one mean-value k-point, away from Γ, VASP relaxed 14 defect structures with PBEsol, and then, with r²SCAN, the best at each charge that the defect held. A relaxation stops, often at its first step in the second functional, once it is predicted to gain under 4 meV more in the first or 8 meV in the second, and that gain is counted. One that runs out of steps may have up to 50 meV left. The size correction (after Kumagai and Oba) uses a static permittivity of 6.7 to 6.8 by axis.", "An electron that might trap itself beside it wasn't sought. This Mg has no valence electron left to give once the defect's charge is 0, so at +2 the further holes are on the host's atoms. Only the nearest neighbours are listed, so longer bonds may be left out.", "The remaining notes are on the crystal's structure and ground state.", "The gap in r²SCAN is typically 20 to 30% too narrow, by our tests."], "values": {"host_band_gap_eV": 4.72, "stable_charges": [2, 0], "transition_levels": [{"charges": "+2/0", "above_valence_band_eV": 0.63, "below_conduction_band_eV": 4.09}]}, "structure": {"cell": {"a": 4.037, "c": 28.479}, "sites": [["Mg", "4e", 0, 0, 0.2009], ["Mg", "4e", 0, 0, 0.3974], ["Cd", "2a", 0, 0, 0], ["S", "2c", 0, 0.5, 0.25], ["S", "4f", 0, 0.5, 0.054], ["S", "4f", 0, 0.5, 0.6518]], "relaxed_in": "r²SCAN", "starting_structure": "a calculated one, made by putting other elements into a structure from the Materials Project or the Crystallography Open Database and relaxing it with the learned potential PET-OMat"}, "ground_state": {"method": "r²SCAN", "program": "our DFT code", "energy_above_hull_meV_per_atom": 27, "magnetic_order": "none"}, "notes_on_the_results": {"notes": ["VASP then ran DD-RSH-CAM on three of the defect's structures and on the perfect cell, with the atoms held. Those are the states that were stable in r²SCAN or might become so, and the hybrid hasn't tested any other charge. The valence-band top is the perfect cell's highest level, moved by r²SCAN's step from its k-point to the true top, and the gap of 4.7 eV is DD-RSH-CAM's by our DFT code. DD-RSH-CAM's share of exact exchange falls from 100% at short range to 25% at long range, which is the inverse of the crystal's electronic permittivity, and is half way between at 0.4 Å.", "As the Fermi level rises through the gap, the defect's charge goes from +2 to 0. (+2/0) lies 0.63 eV above the valence-band top and 4.09 eV below the conduction-band bottom. It takes more than one electron at once (negative U), and there the charge +1 lies 0.43 eV higher. No negative state was found to be stable in the gap.", "Counting from the valence-band top, the study from r²SCAN's energies, in HSE06's gap of 3.7 eV, has (+1/0) at 0.04 eV. That puts (+1/0) 3.70 eV below HSE06's conduction-band bottom. That study's energy at a charge of +1 isn't plain r²SCAN's, whose self-interaction tends to spread a carrier. The trapped hole's energy is taken from its orbital, as calculated in the same structure without that carrier.", "At a charge of 0, it has 4 S at 2.47 Å, where Cd had 4 S at 2.54 Å. At a charge of +2, it has 4 S at 2.34 to 2.49 Å, where Cd had 4 S at 2.54 Å, and lies 0.4 Å off the site, and 2 S atoms have moved 1.0 Å off their sites, and two S have formed a bond of 2.14 Å.", "The remaining notes are on the crystal's structure and ground state.", "Another structure of this formula, one from Alexandria in space group P3m1, lies 6 meV per atom below the crystal."]}, "run_times": {"this_property": ["Our DFT code, r²SCAN DFPT permittivity and Born charges with their ground state (10 atoms, 49 k-points, further k-points of its own for the field's response): 43 s on 4 vCPUs (AMD EPYC).", "Our DFT code, RPA@r²SCAN dielectric matrix at one q-point with its ground state (10 atoms, 9 k-points, 968 empty bands, 150 eV screening cutoff): 48 s on 16 vCPUs (AMD EPYC).", "Our DFT code, DD-RSH-CAM single point (10 atoms, 25 k-points): 28 s on 16 vCPUs (AMD EPYC).", "Our DFT code, r²SCAN single point (10 atoms, 49 k-points): 7 s on 4 vCPUs (AMD EPYC).", "Our DFT code, HSE06 single point (10 atoms, 25 k-points): 17 s on 16 vCPUs (AMD EPYC).", "Our DFT code, r²SCAN single point with band energies (10 atoms, 81 k-points, bands at 4 k-points): 8 s on 4 vCPUs (AMD EPYC).", "Our DFT code, r²SCAN DFPT Γ-point phonons, permittivity and Born charges with their ground state (10 atoms, 49 k-points, further k-points of its own for the field's response): 24 s on 16 vCPUs (AMD EPYC).", "pydefect, finite-size charge corrections, 18 runs: 2 to 5 s each on 4 vCPUs, summing to 59 s.", "Its runs, timed or not, include those on the perfect crystal, and the semilocal search for the defect's structures."]}}